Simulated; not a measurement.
{"formula": "CoSbS", "space_group": "Pbca", "property": "electric field gradients and quadrupole couplings", "method": {"name": "r²SCAN", "program": "dft", "known_error": "In our tests on 74 crystals, 83 quadrupole couplings of various elements lay typically 10% from the measured ones, and within 25% four times in five, though small ones can be far off."}, "notes": ["The gradients are for atoms at rest. Vzz is the tensor's principal value of largest size. A coupling is the size of eQVzz/h, for the isotope's tabulated quadrupole moment Q (Stone, IAEA, INDC(NDS)-0833, 2021).", "Spin–orbit coupling is left out, which can move the gradients at and beside Sb. In our tests it moved some heavy elements' by next to nothing, and Bi's in Bi₂Se₃ by over half."], "caution": "The crystal's structure or ground state is in some doubt; see the notes after the results.", "structure": {"cell": {"a": 5.822, "b": 5.947, "c": 11.643}, "sites": [["Co", "8c", 0.0138, 0.166, 0.1155], ["Sb", "8c", 0.1195, 0.0499, 0.3201], ["S", "8c", 0.1319, 0.6883, 0.5652]], "relaxed_in": "r²SCAN", "starting_structure": "a measured one from the Crystallography Open Database"}, "values": {"sites": {"Co": {"Vzz_1e21_V_per_m2": -2.74, "asymmetry": 0.56, "isotope": "59Co", "quadrupole_coupling_size_MHz": 27.9, "highest_NQR_line_MHz": 5.77}, "Sb": {"Vzz_1e21_V_per_m2": 37.1, "asymmetry": 0.16, "Vzz_axis": "towards a neighbouring S", "isotope": "121Sb", "quadrupole_coupling_size_MHz": 487, "highest_NQR_line_MHz": 145}, "S": {"Vzz_1e21_V_per_m2": 5.3, "asymmetry": 0.41, "isotope": "33S", "quadrupole_coupling_size_MHz": 8.9, "highest_NQR_line_MHz": 4.57}}}, "ground_state": {"method": "r²SCAN", "program": "dft", "energy_above_hull_meV_per_atom": 0, "magnetic_order": "none"}, "notes_on_the_results": {"notes": ["By Löwdin's projections, Sb's p orbital along the axis of Vzz holds 0.80 electrons, and the two across it 1.17 each on average. These counts move charge from anions to cations, so they compare only between sites with like neighbours, and to about 0.03 electron. In our tests such counts followed large changes of a gradient, but not always those of about 10%.", "The remaining notes are on the crystal's structure and ground state.", "Without spin–orbit coupling, a narrow gap in r²SCAN of a compound of Sb, Te, Hg or Tl can be too wide as well as too narrow."]}, "run_times": {"this_property": ["r²SCAN single point with electric field gradients (24 atoms, 100 k-points): 12 s on 16 vCPUs (AMD EPYC).", "r²SCAN single point (24 atoms, 100 k-points): 19 s on 16 vCPUs (AMD EPYC).", "Together these used 8.3 vCPU-minutes."]}}